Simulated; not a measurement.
{"formula": "Sr2Ag2Al", "space_group": "Fdd2", "property": "Bader charges", "method": {"name": "r²SCAN, with Bader's analysis of the density", "program": "our DFT code", "known_error": "In our tests on over 100 crystals, our DFT code's and VASP's mean charges of an element differed by 0.01 e in the median, and by about 0.3 e at most, in perchlorates, where our DFT code's match a calculation with all the electrons."}, "notes": ["A Bader charge is not an oxidation state: in a salt it's usually smaller, and in an alloy it also counts how the atoms share the space.", "Our own script averages the atoms' charges, and gives any maximum of the density on a bond between two like atoms of a non-metal or metalloid to those atoms.", "Electrons between the atoms, as in an electride, count as an atom's unless the density has a maximum there."], "caution": "The crystal's structure or ground state is in some doubt; see the notes after the results.", "values": {"mean_charges_e": {"Sr": 1.3, "Ag": -1.31, "Al": 0.01}, "mean_basin_volumes_Å3": {"Sr": 22.0, "Ag": 33.1, "Al": 27.1}}, "structure": {"cell": {"a": 10.644, "b": 16.831, "c": 6.129}, "sites": [["Sr", "16b", 0.0837, 0.2013, 0], ["Ag", "16b", 0.0888, 0.1263, 0.4932], ["Al", "8a", 0, 0, 0.2635]], "relaxed_in": "r²SCAN", "starting_structure": "a calculated one, made by putting other elements into a structure from the Materials Project or the Crystallography Open Database and relaxing it with the learned potential PET-OMat"}, "ground_state": {"method": "r²SCAN", "program": "our DFT code", "energy_above_hull_meV_per_atom": 10, "magnetic_order": "none"}, "notes_on_the_results": {"notes": ["The remaining notes are on the crystal's structure and ground state.", "Learned potentials relaxed some other structures of this formula and put them higher, and DFT didn't calculate them, so one may still be lower."]}, "run_times": {"this_property": ["Our DFT code, r²SCAN single point with Bader charges (10 atoms, 324 k-points): 51 s on 4 vCPUs (AMD EPYC)."]}}